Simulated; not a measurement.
{"formula": "Mg2RuZn6", "space_group": "C2/m", "property": "Mössbauer parameters", "of": {"nucleus": "99Ru"}, "method": {"name": "r²SCAN", "program": "dft", "known_error": "In our tests its isomer shifts missed 11 measured ones by 0.06 mm/s on average, of a range of 1.9."}, "notes": ["The parameters are for atoms at rest. Velocities are for the γ ray of 89.4 keV. The coupling is eQVzz, for the excited level's tabulated quadrupole moment Q of +231 mb (Stone, IAEA, INDC(NDS)-0833, 2021).", "The isomer shift is against Ru metal, from the density at the nucleus by a straight line that is fitted to the measured shifts of 11 sites. Four of those are complex ions, which we calculated in salts of our own choice. We haven't compared this nucleus's calculated couplings with measured ones."], "structure": {"cell": {"a": 8.879, "b": 5.122, "c": 6.577, "beta": 103.69}, "sites": [["Mg", "4i", 0.3462, 0, 0.0723], ["Ru", "2a", 0, 0, 0], ["Zn", "4i", 0.1119, 0, 0.6804], ["Zn", "8j", 0.1423, 0.2489, 0.3245]], "relaxed_in": "r²SCAN", "starting_structure": "a calculated one from the Alexandria database"}, "values": {"sites": {"Ru": {"isomer_shift_mm_per_s": -0.43, "quadrupole_coupling_mm_per_s": -0.24, "Vzz_1e21_V_per_m2": -3.04, "asymmetry": 0.32, "Vzz_axis": "at 63° to its shortest bond (to Zn)"}}}, "ground_state": {"method": "r²SCAN", "program": "dft", "energy_above_hull_meV_per_atom": 84, "magnetic_order": "none"}, "notes_on_the_results": {"notes": ["By Löwdin's projections, Ru's d orbitals hold 8.19 electrons, and dxy + dx²−y² − (dxz + dyz)/2 − dz² is +0.08, with z along the axis of Vzz. These counts move charge from anions to cations, so they compare only between sites with like neighbours, and to about 0.03 electron. A positive imbalance makes Vzz more positive, but uneven p orbitals, which aren't counted, often outweigh it."]}, "run_times": {"this_property": ["r²SCAN single point with electric field gradients, 2 runs (9 atoms): 17 s (1,280 k-points) and 44 s (2,816 k-points) on 16 vCPUs (AMD EPYC).", "r²SCAN single point (9 atoms, 675 k-points): 15 s on 16 vCPUs (Intel Xeon).", "Together these used 20 vCPU-minutes."]}}